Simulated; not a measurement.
{"formula": "Nb3CTe3", "space_group": "P2_1/m", "property": "relaxed structure and formation energy", "method": {"name": "r²SCAN", "program": "dft", "known_error": "On compounds other than oxides and halides in our tests, it missed measured formation enthalpies by 0.06 eV per atom and volumes by 1.6% on average. Its competing phases and elements may have used any of our builds. Put on one zero, their energies agreed within 0.13 meV per atom in nine of ten, but about one magnetic run in fifty ended in another state."}, "notes": ["The values with spin–orbit coupling rest on a further run, with no atom moved. All the others leave it out.", "The hull is built from a list of measured and predicted phases of these elements, in the same method. Most of those were relaxed by a learned potential and then loosely by DFT, which in a few left the potential's cell as it was.", "In our tests the cohesive energies of 22 transition metals missed by 0.4 eV per atom on average, and a compound carries its elements' errors in proportion.", "The states at the Fermi level are averaged over about 0.1 eV.", "A label such as Nb1 counts that element's sites, in the structure's order.", "The formation energy is relative to bcc Nb, graphite and trigonal Te.", "Our list of phases has no other structure of this formula, so none was compared."], "values": {"formation_energy_eV_per_atom": -0.542, "energy_above_hull_meV_per_atom": 56, "cohesive_energy_eV_per_atom": 5.36, "band_gap_eV": 0.0, "states_at_fermi_level_per_eV_per_atom": 0.37, "unenhanced_sommerfeld_coefficient_mJ_per_K2_per_mol_of_atoms": 0.86, "density_g_per_cm3": 7.53, "volume_Å3_per_atom": 21.21, "magnetic_order": "none", "formation_energy_with_spin_orbit_eV_per_atom": -0.538, "band_gap_with_spin_orbit_eV": 0.0, "states_at_fermi_level_with_spin_orbit_per_eV_per_atom": 0.37, "dimensions_of_bonding": 3, "is_polar": false, "nearest_neighbours_Å": {"Nb–C": 2.16, "Nb–Te": 2.76}, "neighbours": {"Nb1": "3 C (1 at 2.17 and 2 at 2.27 Å), 7 Nb at 2.87 to 3.29 Å and 3 Te (2 at 2.98 and 1 at 3.04 Å) [NbC₃Te₃ octahedron, angles 72 to 101°]", "Nb2": "1 C at 2.16 Å, 5 Te (2 at 2.76, 2 at 2.78 and 1 at 3.52 Å) and 6 Nb (2 at 2.99, 2 at 3.24 and 2 at 3.51 Å) [NbCTe₅ octahedron, uneven bonds, angles 75 to 106°]", "Nb3": "2 C at 2.27 Å (102° apart), 4 Te (1 at 2.78, 1 at 2.79 and 2 at 3.10 Å) and 5 Nb (1 at 2.87, 2 at 2.99 and 2 at 3.29 Å) [NbC₂Te₄ octahedron, uneven bonds, angles 69 to 103°]", "C": "6 Nb (1 at 2.16, 1 at 2.17 and 4 at 2.27 Å)", "Te1": "4 Nb (2 at 2.78, 1 at 3.04 and 1 at 3.52 Å)", "Te2": "5 Nb (1 at 2.79, 2 at 2.98 and 2 at 3.10 Å)", "Te3": "3 Nb (2 at 2.76 and 1 at 2.78 Å)"}, "lowest_mixture_of_other_formulas": [{"formula": "NbTe2", "space_group": "P6_3/mmc", "share_of_atoms": 0.386, "formation_energy_eV_per_atom": -0.546, "structure_is_by_analogy": true}, {"formula": "Nb6C5", "space_group": "C2/m", "share_of_atoms": 0.314, "formation_energy_eV_per_atom": -0.699, "structure_is_from": "the Materials Project"}, {"formula": "Nb3Te4", "space_group": "P6_3/m", "share_of_atoms": 0.3, "formation_energy_eV_per_atom": -0.559, "structure_is_from": "the Materials Project"}], "energy_above_that_mixture_meV_per_atom": 56}, "structure": {"cell": {"a": 7.793, "b": 3.513, "c": 10.85, "beta": 91.89}, "sites": [["Nb", "2e", 0.0809, 0.25, 0.4049], ["Nb", "2e", 0.1212, 0.25, 0.8041], ["Nb", "2e", 0.7131, 0.25, 0.3803], ["C", "2e", 0.1034, 0.25, 0.6045], ["Te", "2e", 0.1355, 0.25, 0.1291], ["Te", "2e", 0.6148, 0.25, 0.6249], ["Te", "2e", 0.6177, 0.25, 0.1314]], "relaxed_in": "r²SCAN", "before_relaxation": {"source": "a calculated one from the Alexandria database", "space_group": "P2_1/m", "cell": {"a": 7.848, "b": 3.499, "c": 10.745, "beta": 92.29}, "sites": [["Nb", "2e", 0.0817, 0.25, 0.4036], ["Nb", "2e", 0.1199, 0.25, 0.8094], ["Nb", "2e", 0.7128, 0.25, 0.3814], ["C", "2e", 0.1039, 0.25, 0.6063], ["Te", "2e", 0.1376, 0.25, 0.1218], ["Te", "2e", 0.6121, 0.25, 0.6286], ["Te", "2e", 0.6152, 0.25, 0.1293]]}}, "notes_on_the_results": {"notes": ["DFT reaches this structure both by itself and after a learned potential has taken the relaxation's first steps. No distortion of lower symmetry was looked for, except any that an order of spins or orbitals brings, so the crystal may be unstable against one.", "Through its 3 C and 3 Te, Nb1 shares edges with 10 Nb, and corners with 6 Nb (Nb–C/Te–Nb 170 to 179°). Through its 1 C and 5 Te, Nb2 shares edges with 8 Nb, and corners with 2 Nb (Nb–C/Te–Nb 170 to 179°). Through its 2 C and 4 Te, Nb3 shares edges with 10 Nb, and corners with 4 Nb (Nb–C/Te–Nb 172 to 178°).", "The strongest bonds, judged by their lengths, form a three-dimensional network, which would be layers without the Nb–Te bonds of 3.52 Å or more.", "The NbTe₂ in the mixture lies 8 meV per atom below a measured form, which is in space group C2/m (COD 2310357).", "No lower state came from starting with parallel or opposed spins."]}, "run_times": {"relaxation_and_ground_state": ["The learned potential PET-MAD, first guess at the structure, which DFT may not use (14 atoms): 13 s on 4 vCPUs (AMD EPYC).", "r²SCAN single point, 5 runs (14 atoms): from 10 s (30 k-points, spin-polarised) to 11 s (120 k-points, light settings) on 4 vCPUs (AMD EPYC), summing to 51 s.", "r²SCAN single point, 8 runs (spin-polarised, light settings): from 7 s (14 atoms, 120 k-points) to 31 s (28 atoms, 60 k-points) on 16 vCPUs (AMD EPYC), summing to 2.0 min.", "r²SCAN relaxation, 4 runs (14 atoms): from 6 s (48 k-points, 6 steps) to 29 s (320 k-points, 5 steps) on 16 vCPUs (AMD EPYC), summing to 68 s.", "r²SCAN single point with band energies (14 atoms, 144 k-points, bands at 234 k-points): 16 s on 16 vCPUs (AMD EPYC).", "r²SCAN single point with density of states (14 atoms, 72 k-points, 576-point k-mesh for the density of states): 15 s on 16 vCPUs (AMD EPYC).", "r²SCAN+SOC single point with density of states (14 atoms, 72 k-points, 576-point k-mesh for the density of states): 45 s on 16 vCPUs (AMD EPYC).", "Together these used 75 vCPU-minutes."]}}